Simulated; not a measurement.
{"material": "P6/mmm TiB₂(10-11) on Fm-3m Ag(111)", "family": "joints between two conductors", "design": {"substrate": "Ag", "film": "TiB2", "fit": 1}, "method": "One abrupt interface between two stoichiometric slabs in vacuum, at 0 K, with the film strained to the substrate. Indices are on the axes of each space group's standard setting. Each crystal was relaxed beforehand in r²SCAN+rVV10 in VASP. The learned potential PET-MAD ranked its faces and endings, and with D3 chose the arrangement, and but for magnetic metals and some other magnets set the film's thinning and inner displacements and each slab's far face, which DFT holds as they are. r²SCAN+rVV10 in our DFT code (PAW, 480 eV, dipole correction) relaxed up to 6 Å on each side of the interface, and the same atoms of each slab alone, for up to three pairs of endings. The values are those of the pair with the highest work of separation less the cost of its two cuts, which is the potential's less what the bare slabs gain in DFT.", "check_against_measurements": {"summary": "The works were compared with published values for 30 pairs. The 6 pairs of solid elements, whose values rest on estimated surface energies, were 0.27 J/m² off (root mean square), but the 24 of a metal on a carbide, nitride or boride, mostly measured as liquid drops and then raised by 28% (the median by which the solid metals' calculated surface energies exceed their liquids' measured surface tensions), were 1.3 J/m² too high on average, and their differences hardly beat predicting none (1.15 against 1.26 J/m²). The work functions of 41 faces, nearly all of elements, were 0.31 eV off, and 0.11 eV too low on average. Works between other compounds, and the distance, are unchecked. About a fifth of the library was added after this comparison: most of its magnets, ordered alloys and semimetals, every crystal of over 24 atoms, and those with Pr, Nd or a noble gas.", "properties": {"work of separation": {"bar": "missed, with an error in a change of 1.18 J/m², against a bar of 0.45 and 1.44 for predicting no change", "least_change_taken_as_resolved": "1.45 J/m²"}, "contact potential": {"bar": "missed, with an error in a change of 0.41 eV, against a bar of 0.30 and 0.82 for predicting no change", "least_change_taken_as_resolved": "0.45 eV"}}}, "warnings": ["Nothing tests how far the two crystals would react in time, or whether this interface could be grown. Other faces, endings or oxygen contents can give very different values."], "substrate": {"formula": "Ag", "space_group": "Fm-3m", "lattice_lengths_A": [4.083, 4.083, 4.083], "face": "(111)", "cells_in_the_ending": 1, "outer_planes_before_relaxing": "Ag, Ag at 2.4 Å", "bare_work_function_eV": 4.46}, "film": {"formula": "TiB2", "space_group": "P6/mmm", "lattice_lengths_A": [3.026, 3.026, 3.219], "face": "(10-11)", "cells_in_the_ending": 1, "outer_planes_before_relaxing": "B, Ti at 0.3 Å, B at 0.7 Å, B at 2.0 Å", "on_the_relaxed_bare_face": "each element's outermost atom lies at a depth of 0.0 Å for B and 0.3 Å for Ti", "note": "The lattice lengths are the unstrained crystal's, and the bare levels the strained film's.", "bare_work_function_eV": 4.59}, "fit": "5 cells of TiB₂(10-11) on 9 of Ag(111), with [4-51-3] along [10-1], in 65.0 Å² and 135 atoms; the film is strained by +4.3% and −0.9% in the plane and −0.2% along its normal", "values": {"work_of_separation_J_per_m2": 2.19, "shortest_distance_across_A": 2.26, "contact_potential_eV": 0.13}, "standard_errors": {}, "definitions": {"work_of_separation_J_per_m2": "The energy to part the interface into two relaxed slabs, with the film still strained.", "shortest_distance_across_A": "The shortest distance between an atom of the substrate and one of the film.", "contact_potential_eV": "The film's work function less the substrate's, on the bare faces that join."}, "search": ["the learned potential PET-MAD, with D3's dispersion, relaxed 32 placings, and has a work of separation of 2.61 J/m² for this one", "TiB₂ ends, before relaxing and in one cell of its face, in B, Ti at 0.3 Å, B at 0.7 Å, B at 2.0 Å"], "other_endings": [], "bonding": "shortest distance across 2.26 Å (B–Ag, the film's atom first); contacts within 1.17 times their covalent radii and 0.7 Å of both atoms' shortest: B–Ag 12.3 per nm² at 2.26–2.54 Å, Ti–Ag 12.3 per nm² at 2.74–3.18 Å", "structure": {"cell_A": [[8.661, 0.0, 0.0], [-4.33, 7.5, 0.0], [0.0, 0.0, 35.84]], "symbols": "Ag Ag Ag Ag Ag Ag Ag Ag Ag Ag Ag Ag Ag Ag Ag Ag Ag Ag Ag Ag Ag Ag Ag Ag Ag Ag Ag Ag Ag Ag Ag Ag Ag Ag Ag Ag Ag Ag Ag Ag Ag Ag Ag Ag Ag B Ti B B Ti B B Ti B B Ti B B Ti B B Ti B B Ti B B Ti B B Ti B B Ti B B Ti B B Ti B B Ti B B Ti B B Ti B B Ti B B Ti B B Ti B B Ti B B Ti B B Ti B B Ti B B Ti B B Ti B B Ti B B Ti B B Ti B B Ti B B Ti B B Ti B", "substrate_atoms": 45, "positions_from_the_learned_potential_A": [[0.0, 1.67, 6.83], [4.33, 7.5, 9.19], [1.44, 0.83, 11.54], [-0.0, 1.72, 13.92], [8.56, 0.12, 16.21], [-1.44, 4.17, 6.83], [7.22, 2.5, 9.19], [0.0, 3.33, 11.54], [-1.48, 4.17, 13.95], [-1.41, 2.59, 16.46], [-2.89, 6.67, 6.83], [5.77, 5.0, 9.19], [-1.44, 5.83, 11.54], [-2.9, 6.7, 13.9], [5.65, 5.09, 16.24], [2.89, 1.67, 6.83], [-1.44, 7.5, 9.19], [4.33, 0.83, 11.54], [2.91, 1.66, 13.91], [-1.46, 7.49, 16.28], [1.44, 4.17, 6.83], [1.44, 2.5, 9.19], [2.89, 3.33, 11.54], [1.42, 4.18, 13.9], [1.56, 2.49, 16.26], [0.0, 6.67, 6.83], [0.0, 5.0, 9.19], [1.44, 5.83, 11.54], [-0.04, 6.65, 13.85], [-0.04, 5.0, 16.24], [5.78, 1.67, 6.83], [1.44, 7.5, 9.19], [7.22, 0.83, 11.54], [5.82, 1.67, 13.87], [1.4, 7.43, 16.08], [4.33, 4.17, 6.83], [4.33, 2.5, 9.19], [5.77, 3.33, 11.54], [4.31, 4.16, 13.88], [4.46, 2.46, 16.21], [2.89, 6.67, 6.83], [2.89, 5.0, 9.19], [4.33, 5.83, 11.54], [2.9, 6.64, 13.86], [2.85, 5.0, 16.25], [-0.13, 1.92, 29.01], [-0.57, 4.16, 28.72], [6.89, 2.09, 28.55], [6.33, 1.11, 27.09], [-0.1, 1.98, 26.72], [3.01, 7.36, 26.42], [-1.02, 3.38, 25.05], [6.41, 1.25, 24.73], [-0.01, 2.13, 24.39], [-0.59, 1.13, 23.04], [-0.95, 3.51, 22.71], [6.49, 1.38, 22.37], [0.72, 3.39, 21.02], [-0.51, 1.27, 20.69], [-0.87, 3.64, 20.34], [-1.45, 2.64, 18.95], [0.8, 3.56, 18.72], [-0.43, 1.36, 18.37], [5.93, 3.42, 29.01], [-3.17, 5.66, 28.72], [4.3, 3.59, 28.55], [3.73, 2.61, 27.09], [5.96, 3.48, 26.72], [4.74, 1.36, 26.42], [5.04, 4.88, 25.05], [3.81, 2.75, 24.73], [6.05, 3.63, 24.39], [5.47, 2.63, 23.04], [5.12, 5.01, 22.71], [3.89, 2.88, 22.38], [-1.88, 4.89, 21.02], [5.56, 2.77, 20.69], [5.2, 5.13, 20.35], [4.63, 4.16, 18.94], [-1.77, 5.05, 18.72], [5.6, 2.88, 18.36], [3.33, 4.92, 29.01], [2.89, 7.16, 28.72], [1.7, 5.09, 28.55], [1.13, 4.11, 27.09], [3.37, 4.98, 26.72], [2.14, 2.86, 26.42], [2.44, 6.38, 25.05], [1.21, 4.25, 24.73], [3.45, 5.13, 24.39], [2.88, 4.13, 23.04], [2.52, 6.51, 22.71], [1.29, 4.38, 22.38], [4.18, 6.39, 21.02], [2.96, 4.27, 20.7], [2.59, 6.64, 20.35], [2.03, 5.66, 18.95], [4.27, 6.51, 18.72], [3.02, 4.37, 18.43], [2.46, 0.42, 29.01], [2.03, 2.66, 28.72], [0.83, 0.59, 28.55], [-4.06, 7.11, 27.09], [2.5, 0.48, 26.72], [-3.06, 5.86, 26.42], [1.58, 1.88, 25.05], [-3.98, 7.25, 24.73], [2.58, 0.63, 24.39], [-2.32, 7.13, 23.04], [1.65, 2.01, 22.71], [-3.91, 7.38, 22.38], [3.31, 1.89, 21.02], [-2.24, 7.27, 20.7], [1.72, 2.14, 20.35], [1.16, 1.16, 18.95], [3.38, 2.03, 18.72], [-2.19, 7.38, 18.43], [0.73, 6.42, 29.01], [4.62, 1.16, 28.72], [-0.9, 6.59, 28.55], [-1.47, 5.61, 27.09], [0.77, 6.48, 26.72], [-0.46, 4.36, 26.42], [4.17, 0.38, 25.05], [-1.38, 5.75, 24.73], [0.85, 6.63, 24.39], [0.28, 5.63, 23.04], [4.25, 0.51, 22.71], [-1.31, 5.88, 22.38], [5.92, 0.4, 21.01], [0.36, 5.77, 20.69], [4.32, 0.64, 20.35], [-0.57, 7.16, 18.95], [6.01, 0.56, 18.72], [0.44, 5.92, 18.35]], "relaxed_positions_A": [[0.0, 1.67, 6.83], [4.33, 7.5, 9.19], [1.44, 0.83, 11.54], [0.02, 1.72, 13.9], [8.57, 0.12, 16.2], [-1.44, 4.17, 6.83], [7.22, 2.5, 9.19], [0.0, 3.33, 11.54], [-1.46, 4.16, 13.95], [-1.36, 2.61, 16.47], [-2.89, 6.67, 6.83], [5.77, 5.0, 9.19], [-1.44, 5.83, 11.54], [-2.89, 6.69, 13.88], [5.67, 5.11, 16.24], [2.89, 1.67, 6.83], [-1.44, 7.5, 9.19], [4.33, 0.83, 11.54], [2.94, 1.65, 13.9], [-1.41, 7.49, 16.27], [1.44, 4.17, 6.83], [1.44, 2.5, 9.19], [2.89, 3.33, 11.54], [1.44, 4.17, 13.89], [1.6, 2.47, 16.25], [0.0, 6.67, 6.83], [0.0, 5.0, 9.19], [1.44, 5.83, 11.54], [-0.02, 6.64, 13.84], [-0.01, 4.99, 16.27], [5.78, 1.67, 6.83], [1.44, 7.5, 9.19], [7.22, 0.83, 11.54], [5.84, 1.66, 13.85], [1.45, 7.41, 16.07], [4.33, 4.17, 6.83], [4.33, 2.5, 9.19], [5.77, 3.33, 11.54], [4.34, 4.15, 13.87], [4.52, 2.44, 16.21], [2.89, 6.67, 6.83], [2.89, 5.0, 9.19], [4.33, 5.83, 11.54], [2.93, 6.63, 13.84], [2.88, 4.98, 16.24], [-0.14, 1.89, 29.02], [-0.58, 4.13, 28.73], [6.89, 2.06, 28.57], [6.32, 1.08, 27.11], [-0.1, 1.95, 26.74], [3.0, 7.33, 26.43], [-1.03, 3.35, 25.07], [6.4, 1.22, 24.74], [-0.02, 2.09, 24.4], [-0.6, 1.1, 23.06], [-0.95, 3.48, 22.71], [6.48, 1.36, 22.38], [0.72, 3.38, 21.03], [-0.5, 1.26, 20.69], [-0.87, 3.63, 20.34], [-1.44, 2.63, 18.95], [0.82, 3.56, 18.73], [-0.42, 1.36, 18.35], [5.92, 3.39, 29.02], [-3.18, 5.63, 28.73], [4.29, 3.56, 28.57], [3.72, 2.58, 27.11], [5.96, 3.45, 26.74], [4.73, 1.33, 26.43], [5.03, 4.85, 25.07], [3.8, 2.72, 24.74], [6.04, 3.59, 24.4], [5.47, 2.6, 23.06], [5.11, 4.98, 22.72], [3.88, 2.85, 22.39], [-1.87, 4.88, 21.02], [5.56, 2.76, 20.69], [5.2, 5.12, 20.36], [4.64, 4.15, 18.95], [-1.76, 5.06, 18.73], [5.62, 2.88, 18.34], [3.32, 4.89, 29.02], [2.89, 7.13, 28.73], [1.69, 5.06, 28.57], [1.13, 4.08, 27.11], [3.36, 4.95, 26.74], [2.13, 2.83, 26.43], [2.43, 6.35, 25.07], [1.21, 4.22, 24.74], [3.44, 5.09, 24.4], [2.87, 4.1, 23.06], [2.51, 6.49, 22.72], [1.28, 4.36, 22.39], [4.19, 6.38, 21.02], [2.96, 4.26, 20.7], [2.6, 6.63, 20.35], [2.03, 5.65, 18.96], [4.29, 6.51, 18.73], [3.03, 4.37, 18.41], [2.46, 0.39, 29.02], [2.02, 2.63, 28.73], [0.82, 0.56, 28.57], [-4.07, 7.08, 27.11], [2.49, 0.45, 26.74], [-3.06, 5.83, 26.43], [1.57, 1.85, 25.07], [-3.99, 7.22, 24.74], [2.58, 0.59, 24.4], [-2.33, 7.1, 23.06], [1.65, 1.98, 22.72], [-3.91, 7.36, 22.39], [3.32, 1.88, 21.02], [-2.23, 7.26, 20.7], [1.72, 2.13, 20.36], [1.16, 1.15, 18.95], [3.39, 2.04, 18.73], [-2.18, 7.38, 18.4], [0.73, 6.39, 29.02], [4.62, 1.13, 28.73], [-0.91, 6.56, 28.57], [-1.47, 5.58, 27.11], [0.76, 6.45, 26.74], [-0.46, 4.33, 26.43], [4.17, 0.35, 25.07], [-1.39, 5.72, 24.74], [0.85, 6.59, 24.4], [0.27, 5.6, 23.06], [4.25, 0.48, 22.72], [-1.31, 5.85, 22.39], [5.92, 0.38, 21.02], [0.37, 5.76, 20.69], [4.33, 0.63, 20.35], [-0.57, 7.15, 18.96], [6.02, 0.56, 18.72], [0.45, 5.91, 18.34]], "largest_force_eV_per_A": 0.019}, "run_times": ["structure search with the learned potential PET-MAD and D3 (135 atoms): 154 s on 16 vCPUs (AMD EPYC).", "r²SCAN+rVV10 relaxation of a slab in our DFT code, 3 runs (45 to 135 atoms): 25 to 172 s each on 16 vCPUs (AMD EPYC, Intel Xeon).", "r²SCAN+rVV10 single point of a slab in our DFT code, 3 runs (45 to 135 atoms): 41 to 204 s each on 16 vCPUs (AMD EPYC, Intel Xeon)."]}